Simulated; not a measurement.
{"formula": "Mn3O4", "space_group": "I4_1/amd", "property": "lattice thermal conductivity", "of": {"temperature_K": 300}, "method": {"name": "the phonons' Boltzmann equation with three-phonon, four-phonon and isotope scattering but none by spins, and wave-like tunnelling between branches, on forces from r²SCAN+U", "program": "The DFT code, phono3py 4.13 and FourPhonon 1.3, with our own scripts for the force constants", "known_error": "In our test of r²SCAN near 300 K on 44 crystals that are bonded in three dimensions, it lay typically 13% above single crystals' measured values and 50% above polycrystals', and one in ten was off by a factor of 2. None of those was a metal or a magnet, or held hydrogen."}, "notes": ["The conductivity is a mean over directions, for the perfect lattice as it is at 0 K, whether or not that survives to this temperature.", "The force constants were fitted to the forces in 72 randomly displaced supercells, with Born charges found by perturbation theory with PBEsol+U, on the crystal as relaxed in that, with a U of 3.9 eV on Mn.", "The strongest bonds set the cubic forces' share, which says little of a loosely held atom.", "The carriers' medians are weighted by the heat that each mode carries, and that of the free path needn't be the product of the other two. These medians follow whichever modes still carry the heat, so more scattering can raise them.", "Branches are counted from the lowest at each wavevector.", "The phonons' mesh has 490 wavevectors, and a listed mode's share of the heat is that of all its equivalent wavevectors together. The modes nearest Γ also stand for the longer waves that the mesh misses, so their shares, and those of the lowest frequencies, depend on the mesh.", "Tunnelling between branches is in the conductivity, and is left out of the shares of the heat and of the medians.", "The grains' walls are taken to scatter every phonon. The values by axis within one grain have the bulk crystal's tunnelling.", "An element's sites are numbered in the order in which the structure lists them.", "The heat capacity and the diffusivity too are the vibrations' alone.", "Wavevectors q are in the reciprocal axes of the conventional cell.", "The remaining notes are on the crystal's structure and ground state.", "In our tests on oxides, the gap in r²SCAN with a U missed measured ones by 0.5 eV on average, and was about as often too wide as too narrow.", "r²SCAN+U can choose the wrong magnetic order, or give one to a crystal that really has none."], "caution": "The crystal's structure or ground state is in some doubt; see the notes after the results.", "structure": {"origin_choice": 2, "cell": {"a": 5.78, "c": 9.478}, "sites": [["Mn", "4a", 0, 0.75, 0.125], ["Mn", "8d", 0, 0, 0.5], ["O", "16h", 0, 0.0277, 0.258]], "relaxed_in": "r²SCAN+U (U = 1.7 eV on Mn)", "starting_structure": "a measured one from the Crystallography Open Database"}, "values": {"conductivity_W_per_m_K": 13, "conductivity_by_axis_W_per_m_K": {"a": 16, "b": 16, "c": 8.4}, "isotopically_pure_conductivity_W_per_m_K": 13, "conductivity_in_100_nm_grains_W_per_m_K": 8.3, "conductivity_by_axis_within_one_100_nm_grain_W_per_m_K": {"a": 10, "b": 10, "c": 4.7}, "frequency_below_which_heat_is_carried_in_100_nm_grains_cm-1": {"50%": 97, "90%": 334}, "percent_of_heat_by_the_lowest_three_branches_in_100_nm_grains": 64, "lattice_thermal_diffusivity_mm2_per_s": 4.7, "isochoric_heat_capacity_MJ_per_m3_K": 2.83, "heat_carriers": {"median_free_path_nm": 59, "median_speed_km_per_s": 3.3, "median_lifetime_ps": 14, "percent_of_heat_capacity_that_carries_half_the_heat": 1.3}, "frequency_below_which_heat_is_carried_cm-1": {"50%": 81, "90%": 253}, "percent_of_heat_by_frequency_cm-1": {"0 to 50": 21, "50 to 100": 46, "100 to 150": 15, "150 to 200": 3, "200 to 250": 2, "250 to 300": 5, "300 to 350": 2, "350 to 400": 1, "over 400": 4}, "percent_of_heat_by_branch": {"1": 23, "2": 35, "3": 18, "4": 3, "5": 2, "6": 1, "7 to 42": 18}, "modes_that_carry_the_most_heat": [{"branch": 3, "at": "q = (1/7, 0, 0)", "equivalent_wavevectors": 4, "frequency_cm-1": 61, "speed_km_per_s": 6.8, "lifetime_ps": 30, "percent_of_heat": 4.6}, {"branch": 2, "at": "q = (2/7, 1/7, 1/5)", "equivalent_wavevectors": 16, "frequency_cm-1": 71, "speed_km_per_s": 4.1, "lifetime_ps": 23, "percent_of_heat": 3.1}, {"branch": 3, "at": "q = (1/7, 0, 1/5)", "equivalent_wavevectors": 8, "frequency_cm-1": 73, "speed_km_per_s": 6.5, "lifetime_ps": 14, "percent_of_heat": 3.1}, {"branch": 2, "at": "q = (1/7, 1/7, 1/5)", "equivalent_wavevectors": 8, "frequency_cm-1": 55, "speed_km_per_s": 3.9, "lifetime_ps": 43, "percent_of_heat": 3.1}, {"branch": 1, "at": "q = (1/7, 0, 1/5)", "equivalent_wavevectors": 8, "frequency_cm-1": 30, "speed_km_per_s": 3.0, "lifetime_ps": 63, "percent_of_heat": 2.9}, {"branch": 1, "at": "q = (1/7, 0, 0)", "equivalent_wavevectors": 4, "frequency_cm-1": 18, "speed_km_per_s": 2.4, "lifetime_ps": 150, "percent_of_heat": 2.9}, {"branch": 2, "at": "q = (1/7, 0, 0)", "equivalent_wavevectors": 4, "frequency_cm-1": 27, "speed_km_per_s": 3.3, "lifetime_ps": 63, "percent_of_heat": 2.3}, {"branch": 3, "at": "q = (1/7, 1/7, 1/5)", "equivalent_wavevectors": 8, "frequency_cm-1": 87, "speed_km_per_s": 5.9, "lifetime_ps": 14, "percent_of_heat": 2.2}], "heat_capacity_weighted_anharmonic_linewidth_percent_of_frequency": 1.5, "cubic_forces_at_classical_thermal_displacements_percent_of_harmonic": 17, "four_phonon_percent_of_heat_carrying_phonons_scattering": 5, "tunnelling_percent_of_conductivity": 4}, "measured": ["Measured: thermal conductivity 7.23 W/(m K) (ceramic, 310.9 K, bulk density 4.21 g/cm3, not fully dense).", "Measured: thermal conductivity 7.23 W/(m K) (ceramic, 310.9 K, bulk density 4.21 g/cm3)."], "ground_state": {"method": "r²SCAN+U", "program": "dft", "energy_above_hull_meV_per_atom": 0, "magnetic_order": "antiferromagnetic"}, "notes_on_the_results": {"notes": ["The forces are those of the antiferromagnetic state that was calculated, at 0 K. Its spins or orbitals then have less symmetry than the crystal, so the fit averages the force constants over their domains, and misses the harmonic forces by 2.5%. Heat that the spins carry is left out, and so is their scattering of phonons. That scattering would lower the lattice's part, above all where the spins are disordered. In our test at 300 K, MnF₂, MnO and MnTe, and NiO and Fe₂O₃ with a U, came out at 0.7 to 1.4 times their measured conductivities, but Cr₂O₃ at 3.4 times.", "The conductivity would be 5% higher without four-phonon scattering, and unchanged in the relaxation-time approximation.", "Our own correction for the longest sound waves, which phono3py's mesh samples poorly, gives 12% of the conductivity.", "Tunnelling isn't calculated again for the mean values without four-phonon scattering, with one isotope of each element and in grains, but is held at 0.51 W/(m K).", "By the fitted force constants, the lowest optical mode at Γ is 123 cm⁻¹, moving the atoms mostly perpendicular to c, with 81% of its kinetic energy on Mn (67% on Mn2 and 14% on Mn1) and 19% on O; and the lowest mode of the waves that double the cell, at q = (1/2, 0, 1/2), is 81 cm⁻¹, moving the atoms mostly perpendicular to c, with 70% of its kinetic energy on Mn (57% on Mn2 and 13% on Mn1) and 30% on O.", "A separate calculation of its harmonic spectrum, by frozen waves, found no imaginary mode at its own wavevectors.", "The remaining notes are on the crystal's structure and ground state.", "In its magnetic order, a distortion strains the crystal by up to 0.5% and shifts atoms by up to 0.02 Å, which is averaged out in the structure that is given."]}, "run_times": {"this_property": ["Drawing of randomly displaced supercells: 1 s on 4 vCPUs (AMD EPYC).", "r²SCAN+U single point, 61 runs (spin-polarised): from 45 s (42 atoms, 12 k-points) to 4.8 min (42 atoms, 18 k-points) on 4 vCPUs, summing to 2.0 h.", "r²SCAN+U single point, 8 runs (spin-polarised): from 28 s (56 atoms, 12 k-points) to 57 s (70 atoms, 12 k-points) on 16 vCPUs, summing to 5.8 min.", "r²SCAN+U single point, 7 runs (spin-polarised): from 4 s (42 atoms, 18 k-points) to 4 s (70 atoms, 12 k-points) on one H100 GPU, summing to 28 s.", "PBEsol+U single point, 5 runs (14 atoms, spin-polarised): from 7 s (32 k-points, light settings) to 24 s (245 k-points) on 4 vCPUs, summing to 72 s.", "PBEsol+U search for the lowest filling of the orbitals, 2 runs (14 atoms, 16 k-points, spin-polarised, light settings): 5 to 6 s each on 4 vCPUs.", "PBEsol+U relaxation (14 atoms, 4×4×4 k-mesh, spin-polarised, 5 steps): 17 s on 4 vCPUs (Intel Xeon 6975P-C).", "PBEsol+U single point with band energies, 3 runs (14 atoms, 245 k-points, spin-polarised): from 43 s (bands at 74 k-points) to 63 s (bands at 100 k-points) on 4 vCPUs (Intel Xeon 6975P-C), summing to 2.7 min.", "PBEsol+U DFPT permittivity and Born charges with their ground state (14 atoms, 144 k-points, 288-point k-mesh for the field's response in a reduced basis, spin-polarised): 2.2 min on one H100 GPU.", "phono3py and FourPhonon, phonon Boltzmann transport with three-phonon scattering and randomly sampled four-phonon processes, after a fit of force constants to given forces (14 atoms, 490 three-phonon q-points): 2.9 min on 16 vCPUs (AMD EPYC).", "Together these used 10 vCPU-hours and 2.6 min of an H100."]}}